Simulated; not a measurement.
{"formula": "ScPd5Pt6", "space_group": "Immm", "property": "relaxed structure and formation energy", "method": {"name": "r²SCAN", "program": "dft", "known_error": "On alloys and other crystals with few anions or none in our tests, it missed measured formation enthalpies by 0.05 eV per atom and volumes by 1.5% on average. Its competing phases and elements may have used any of our builds. Put on one zero, their energies agreed within 0.13 meV per atom in nine of ten, but about one magnetic run in fifty ended in another state."}, "notes": ["A learned potential took the relaxation's first steps, and DFT finished it. No distortion of lower symmetry was looked for, except any that an order of spins or orbitals brings, so the crystal may be unstable against one.", "The values with spin–orbit coupling rest on a further run, with no atom moved. All the others leave it out.", "The hull is built from a list of measured and predicted phases of these elements, in the same method. Most of those were relaxed by a learned potential and then loosely by DFT, which in a few left the potential's cell as it was.", "In our tests the cohesive energies of 22 transition metals missed by 0.4 eV per atom on average, and a compound carries its elements' errors in proportion.", "The states at the Fermi level are averaged over about 0.1 eV.", "A label such as Pd1 counts that element's sites, in the structure's order.", "The formation energy is relative to hcp Sc (ferromagnetic in r²SCAN, unlike the real metal; the moments lower that metal by about 40 meV per Sc atom), fcc Pd (ferromagnetic in r²SCAN, unlike the real metal; the moments lower that metal by about 10 meV per Pd atom) and fcc Pt.", "Our list of phases has no other structure of this formula, so none was compared."], "values": {"formation_energy_eV_per_atom": -0.375, "energy_above_hull_meV_per_atom": 24, "cohesive_energy_eV_per_atom": 5.26, "band_gap_eV": 0.0, "states_at_fermi_level_per_eV_per_atom": 1.3, "unenhanced_sommerfeld_coefficient_mJ_per_K2_per_mol_of_atoms": 3.06, "density_g_per_cm3": 15.8, "volume_Å3_per_atom": 15.31, "magnetic_order": "none", "formation_energy_with_spin_orbit_eV_per_atom": -0.367, "band_gap_with_spin_orbit_eV": 0.0, "states_at_fermi_level_with_spin_orbit_per_eV_per_atom": 1.25, "dimensions_of_bonding": 3, "is_polar": false, "nearest_neighbours_Å": {"Pd–Pd": 2.76, "Sc–Pd": 2.76, "Pt–Pt": 2.77}, "neighbours": {"Sc": "4 Pd at 2.76 Å and 8 Pt at 2.79 Å [cuboctahedron]", "Pd1": "4 Pd at 2.76 Å and 8 Pt at 2.80 Å [cuboctahedron]", "Pd2": "4 Pd (2 at 2.76 and 2 at 2.79 Å) and 8 Pt (2 at 2.79, 4 at 2.80 and 2 at 2.81 Å) [cuboctahedron]", "Pd3": "2 Sc at 2.76 Å, 8 Pt (2 at 2.78, 4 at 2.79 and 2 at 2.82 Å) and 2 Pd at 2.79 Å [cuboctahedron]", "Pt1": "4 Pt at 2.77 Å, 6 Pd (2 at 2.78, 2 at 2.79 and 2 at 2.80 Å) and 2 Sc at 2.79 Å [cuboctahedron]", "Pt2": "4 Pt at 2.77 Å, 7 Pd at 2.79 to 2.82 Å and 1 Sc at 2.79 Å [cuboctahedron]"}, "shortest_distances_of_other_pairs_Å": {"Sc–Sc": 3.91}, "lowest_mixture_of_other_formulas": [{"formula": "ScPd2Pt5", "space_group": "I4/mmm", "share_of_atoms": 0.667, "formation_energy_eV_per_atom": -0.584, "structure_is_by_analogy": true}, {"formula": "Pd3Pt", "space_group": "Cmmm", "share_of_atoms": 0.333, "formation_energy_eV_per_atom": -0.026, "structure_is_by_analogy": true}], "energy_above_that_mixture_meV_per_atom": 24}, "structure": {"cell": {"a": 3.912, "b": 7.979, "c": 11.77}, "sites": [["Sc", "2a", 0, 0, 0], ["Pd", "2d", 0.5, 0, 0.5], ["Pd", "4i", 0, 0, 0.3345], ["Pd", "4j", 0.5, 0, 0.165], ["Pt", "4h", 0, 0.2508, 0.5], ["Pt", "8l", 0, 0.2496, 0.1665]], "relaxed_in": "r²SCAN", "before_relaxation": {"source": "a calculated one from the Alexandria database", "space_group": "Immm", "cell": {"a": 3.952, "b": 8.036, "c": 11.866}, "sites": [["Sc", "2a", 0, 0, 0], ["Pd", "2d", 0.5, 0, 0.5], ["Pd", "4i", 0, 0, 0.3344], ["Pd", "4j", 0.5, 0, 0.1648], ["Pt", "4h", 0, 0.2511, 0.5], ["Pt", "8l", 0, 0.2495, 0.1666]]}}, "notes_on_the_results": {"notes": ["No lower state came from starting with parallel or opposed spins."]}, "run_times": {"relaxation_and_ground_state": ["The learned potential PET-MAD, first guess at the structure, which DFT may not use (12 atoms): 14 s on 4 vCPUs (AMD EPYC).", "r²SCAN single point, 20 runs (12 atoms): from 14 s (189 k-points, light settings) to 71 s (189 k-points, spin-polarised, light settings) on 4 vCPUs (Intel Xeon), summing to 11 min.", "r²SCAN single point, 2 runs: 17 s (12 atoms, 540 k-points) and 37 s (24 atoms, 144 k-points, spin-polarised, light settings) on 16 vCPUs (Intel Xeon).", "r²SCAN relaxation, 2 runs (12 atoms): 20 s (288 k-points, 5 steps) and 36 s (540 k-points, 4 steps) on 16 vCPUs (Intel Xeon).", "r²SCAN single point with band energies (12 atoms, 288 k-points, bands at 192 k-points): 11 s on 16 vCPUs (AMD EPYC).", "r²SCAN single point with density of states (12 atoms, 128 k-points, 1,024-point k-mesh for the density of states): 16 s on 16 vCPUs (Intel Xeon).", "r²SCAN+SOC single point with density of states (12 atoms, 128 k-points, 1,024-point k-mesh for the density of states): 35 s on 16 vCPUs (AMD EPYC).", "Together these used 92 vCPU-minutes."]}}